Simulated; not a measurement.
{"formula": "Y3CuSiSe7", "space_group": "P6_3", "property": "electronic permittivity and Born charges", "method": {"name": "HSE06 perturbation theory, with the ions held, on the structure from r²SCAN", "program": "dft", "known_error": "In our tests of HSE06 on 19 crystals without moments, the electronic permittivity was typically 2% from the measured one, and at worst 35% too low."}, "notes": ["Those differ slightly, which adds to the error of any difference between the runs, and can by itself fail a check.", "The indices and the reflectance, at normal incidence, hold well below the gap and above the vibrations, and the polarisability is by Clausius and Mossotti's relation. A single permittivity is a mean over directions, and the single index and the reflectance follow from the mean electronic permittivity. The principal indices are listed lowest first, and the birefringence is their spread.", "Tensors have x along a and y in the plane of a and b, and a Born tensor is that of the atom at its site's listed position, with a row for each direction of the field. An element's sites are numbered in the structure's order.", "The structure's stability wasn't tested in HSE06.", "The remaining notes are on the crystal's structure and ground state.", "r²SCAN puts Cu's and Ag's filled d levels too high, so such a compound's gap is typically 0.6 to 1.1 eV too narrow, and can close."], "caution": "Some of these results are doubtful; see the notes after them.", "values": {"electronic_permittivity": 7.56, "refractive_index": 2.75, "principal_refractive_indices": [2.719, 2.766, 2.766], "birefringence": 0.047, "reflectance_below_the_gap": 0.218, "electronic_polarisability_Å3_per_formula_unit": 45.5, "electronic_permittivity_tensor": [[7.65, 0, 0], [0, 7.65, 0], [0, 0, 7.39]], "born_charges_e": [{"site": "Y", "mean": 4.03, "tensor": [[3.46, -0.16, -0.33], [-0.03, 4.82, -0.48], [-0.23, -0.03, 3.8]]}, {"site": "Cu", "mean": 0.37, "tensor": [[0.39, -0.03, 0], [0.03, 0.39, 0], [0, 0, 0.32]]}, {"site": "Si", "mean": 2.65, "tensor": [[2.45, 0.2, 0], [-0.2, 2.45, 0], [0, 0, 3.04]]}, {"site": "Se1", "mean": -2.05, "tensor": [[-1.86, -0.07, 0], [0.07, -1.86, 0], [0, 0, -2.44]]}, {"site": "Se2", "mean": -2.32, "tensor": [[-2.86, -0.11, -0.09], [-0.24, -1.63, 0.17], [0.01, 0.18, -2.48]]}, {"site": "Se3", "mean": -2.02, "tensor": [[-2.39, 0.18, -0.11], [0.24, -2.05, 0.13], [-0.24, 0.1, -1.63]]}]}, "structure": {"cell": {"a": 10.311, "c": 6.033}, "sites": [["Y", "6c", 0.1344, 0.3565, 0], ["Cu", "2a", 0, 0, 0.4474], ["Si", "2b", "1/3", "2/3", 0.5906], ["Se", "2b", "1/3", "2/3", 0.2169], ["Se", "6c", 0.1002, 0.26, 0.4642], ["Se", "6c", 0.1013, 0.5784, 0.7429]], "relaxed_in": "r²SCAN", "starting_structure": "a calculated one from the Materials Project"}, "ground_state": {"method": "r²SCAN", "program": "dft", "energy_above_hull_meV_per_atom": 0, "magnetic_order": "none"}, "notes_on_the_results": {"notes": ["The field's k-mesh was a little too coarse. So HSE06's response is corrected by two thirds of the change that r²SCAN shows from that mesh to a converged one, since HSE06's electronic permittivity changed by about that share in our tests. Uncorrected, the mean electronic permittivity is 7.40."]}, "run_times": {"this_property": ["HSE06 single point (24 atoms, 12 k-points): 49 s on 16 vCPUs (AMD EPYC).", "HSE06 DFPT permittivity and Born charges with their ground state (24 atoms, 12 k-points): 19 min on 32 vCPUs (AMD EPYC).", "r²SCAN DFPT permittivity and Born charges with their ground state (24 atoms, 12 k-points): 3.0 min on 16 vCPUs (AMD EPYC).", "r²SCAN DFPT permittivity and Born charges with their ground state (24 atoms, 45 k-points, further k-points of its own for the field's response): 69 s on 16 vCPUs (AMD EPYC).", "Together these used 12 vCPU-hours."]}}